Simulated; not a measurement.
{"formula": "Ba2Mg2GeSi", "space_group": "P4mm", "property": "orbital make-up of the electronic states", "method": {"name": "r²SCAN, with Löwdin's projections of the states", "program": "our DFT code", "known_error": "In our tests on 61 crystals, our DFT code and VASP agreed within 0.05 eV on a centre and 1 point on a share nine times in ten, but another choice of orbitals often changes a share by 10 to 60% of itself, and typically moves a centre by 0.1 eV, or by 0.3 for an early metal's d and 0.7 for a metal's p."}, "notes": ["Our DFT code projects the states on free atoms' orbitals, made orthogonal by Löwdin's method, and our own script averages over energy, so counts and shares are approximate.", "A shell's centre is the mean energy of the middle 80% of its filled states, over all its element's atoms, and its marks are the means around their 10% and 90% points. Its count includes its share of the bonds, so a formally empty shell has one too.", "Energies are from the Fermi level, and states are counted down to −17 eV. A shell may have gaps between its marks, so its centre is a mean and needn't be a level. Weight in a distant band can pull a mark far out, and the centre too.", "Densities of states are of both spins, and are converged to about 5%, except beside narrow peaks and in dips. Those at the Fermi level are averaged over about 0.1 eV, so beside a steep edge they take in its tail.", "The rest of the states lies in shells that aren't named, such as most elements' outer s, or in no orbital, as between the atoms. Most metals' empty p shells aren't projected on, so their neighbours' counts and shares take in part of that weight.", "The empty d shell of Ba is projected on for the shares, and not for the counts.", "The d shell of Ba is wide enough to take in part of the neighbours' states, so its weight at the Fermi level can be too high.", "These states are calculated without spin–orbit coupling, which would split Ba 5p."], "values": {"filled_shells": {"Ba 5p": {"electrons_per_atom": 6.0, "centre_eV": -14.12, "lower_mark_eV": -14.4, "upper_mark_eV": -13.9}, "Ge 4s": {"electrons_per_atom": 1.7, "centre_eV": -7.98, "lower_mark_eV": -8.5, "upper_mark_eV": -5.6}, "Ge 4p": {"electrons_per_atom": 4.4, "centre_eV": -1.72, "lower_mark_eV": -3.3, "upper_mark_eV": -0.7}, "Si 3p": {"electrons_per_atom": 4.4, "centre_eV": -1.74, "lower_mark_eV": -3.3, "upper_mark_eV": -0.7}}, "states_at_the_fermi_level_per_eV_per_atom": 0.081, "mean_states_per_eV_per_atom_in_ranges_from_the_fermi_level": {"−1.5 to 0 eV": 0.61, "−0.3 to 0 eV": 0.087, "0 to 0.3 eV": 0.068, "0 to 1.5 eV": 0.44}, "shares_at_the_fermi_level_percent": {"Ba 5d": 32, "Ge 4p": 32, "Si 3p": 29, "the rest": 7}, "states_at_the_fermi_level_per_eV_per_atom_of_its_element": {"Ba 5d": 0.078, "Ge 4s": 0.001, "Ge 4p": 0.15, "Si 3p": 0.14}}, "structure": {"cell": {"a": 4.662, "c": 7.882}, "sites": [["Ba", "1a", 0, 0, 0], ["Ba", "1b", 0.5, 0.5, 0.3241], ["Mg", "2c", 0.5, 0, 0.6631], ["Ge", "1a", 0, 0, 0.4568], ["Si", "1b", 0.5, 0.5, 0.8641]], "relaxed_in": "r²SCAN", "starting_structure": "a calculated one from the Open Quantum Materials Database"}, "ground_state": {"method": "r²SCAN", "program": "our DFT code", "energy_above_hull_meV_per_atom": 0, "magnetic_order": "none"}, "notes_on_the_results": {"notes": ["Within 1.5 eV of the Fermi level the density of states, per eV and atom and averaged over about 0.1 eV, is highest (1.38) at −1.45 eV. It stays above half of that from −1.73 to −0.88 eV, which reaches beyond those 1.5 eV. Within 1.5 eV of the Fermi level it is lowest (0.067) at +0.20 eV."]}, "run_times": {"this_property": ["Our DFT code, r²SCAN single point with density of states, 2 runs (6 atoms, 320 k-points, 1,764-point k-mesh for the density of states): 54 s each on 4 vCPUs (AMD EPYC).", "Of these, the runs added for the analysis of the shells (methods run: r²SCAN) used 3.6 vCPU-minutes.", "Of these, the runs added for the analysis of the Fermi level (methods run: r²SCAN) used 3.6 vCPU-minutes.", "A calculation may also rest on runs that weren't added for it."]}}